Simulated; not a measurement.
{"formula": "NaV3Br8", "space_group": "R-3m", "property": "magnetic ordering temperature, exchange couplings and magnons", "method": {"name": "r²SCAN linear response, with a classical Monte Carlo", "program": "The DFT code and UppASD 6.0.2"}, "notes": ["The spins are turned slightly, with all the electrons free to relax, and the energy is mapped on E = −Σ J e·e over pairs of unit vectors, so a positive J favours parallel spins.", "The response leaves out the U with which the crystal was relaxed.", "The Curie–Weiss temperature is much rougher than an ordering temperature, and can have the wrong sign where couplings compete.", "A coupling's neighbours are the number of such pairs that an atom of its first site has, on average.", "The remaining notes are on the crystal's structure and ground state.", "r²SCAN+U+rVV10 can choose the wrong magnetic order, or give one to a crystal that really has none."], "caution": "Some of these results are doubtful; see the notes after them.", "structure": {"cell": {"a": 7.708, "c": 18.429}, "sites": [["Na", "3a", 0, 0, 0], ["V", "9e", 0.5, 0, 0], ["Br", "6c", 0, 0, 0.2528], ["Br", "18h", 0.1554, 0.8446, 0.5872]], "relaxed_in": "r²SCAN+U+rVV10 (U = 1 eV on V)", "starting_structure": "a guess, made by putting other elements into another crystal's structure, and relaxing or resizing it with learned potentials"}, "values": {"curie_temperature_K": 86, "mean_field_temperature_K": 129, "curie_weiss_temperature_K": 129, "model_keeps_the_order": true, "magnon_bandwidth_meV": 37, "spin_wave_stiffness_meV_Å2": 80, "exchange_stiffness_pJ_per_m": 0.81, "mean_spins_with_what_they_induce_μB": {"V": 2.67}, "chief_couplings": [{"pair": "V–V", "distance_Å": 3.85, "neighbours": 4, "J_meV": 7.17}, {"pair": "V–V", "distance_Å": 6.53, "neighbours": 4, "J_meV": 0.56}, {"pair": "V–V", "distance_Å": 6.67, "neighbours": 4, "J_meV": 0.24}, {"pair": "V–V", "distance_Å": 7.59, "neighbours": 2, "J_meV": 0.54}, {"pair": "V–V", "distance_Å": 7.59, "neighbours": 4, "J_meV": 0.01}, {"pair": "V–V", "distance_Å": 7.71, "neighbours": 2, "J_meV": 0.67}, {"pair": "V–V", "distance_Å": 7.71, "neighbours": 4, "J_meV": -0.31}]}, "ground_state": {"method": "r²SCAN+U+rVV10", "program": "dft", "energy_above_hull_meV_per_atom": 21, "magnetic_order": "ferromagnetic"}, "notes_on_the_results": {"notes": ["An oxide or a halide without a gap is often a false metal, whose couplings can be far from the real crystal's.", "In this calculation it is a metal.", "All of one atom's couplings add up to: V +33.4 meV. The model fades them out between 12 and 24 Å, and each sum is of the faded ones, though the chief couplings are given whole.", "In the model this order is stable against every small turn, so no spiral, canting or other order lies lower.", "The magnons are from linear spin-wave theory without anisotropy. Their stiffness is the geometric mean of three principal values that run from 55 to 97 meV Å². The higher magnons would be broadened by the electrons' spin flips.", "The response is on a k-mesh of 336 points, with a smearing of 0.1 eV.", "A metal's distant couplings converge slowly. In our test on 142 metals of up to 16 atoms, by the force theorem, a k-mesh 1.5 times as fine, with the couplings faded out by 36 Å, changed the mean-field temperature by a median 1%. It changed those stiffnesses and magnon speeds that we would give as values by a median 3%, and one in ten by over 14%, and it reversed the order's stability against small turns in 9 of the metals.", "The remaining notes are on the crystal's structure and ground state.", "The crystal's relaxation began in space group C2/m with 12 atoms in the primitive cell, and ended within 0.03 Å of the higher symmetry of space group R-3m.", "The ground state's Fermi level lies about 0.2 eV below a gap of about 2.1 eV, with 1 hole between them for every 12 atoms.", "The crystal comes out as a metal with its U, which suits insulators: a U favours moments, and an order of charges or orbitals that would open a gap can be missed."]}, "run_times": {"this_property": ["r²SCAN single point (12 atoms, 48 k-points, spin-polarised, light settings): 80 s on 4 vCPUs (Intel Xeon).", "r²SCAN single point with exchange couplings (12 atoms, 336 k-points, spin-polarised): 18 min on 8 vCPUs (Intel Xeon).", "UppASD, classical Heisenberg Monte Carlo temperature scan with the model's ground state and spin waves (3 spins and 798 couplings per cell, supercells of some thousands of spins): 1.7 min on 2 vCPUs (Intel Xeon).", "Together these used 2.6 vCPU-hours."]}}